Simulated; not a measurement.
{"formula": "K2BeSe2", "space_group": "Ibam", "property": "relaxed structure and formation energy", "method": {"name": "r²SCAN+rVV10", "program": "dft"}, "notes": ["A learned potential took the relaxation's first steps, and DFT finished it. No distortion of lower symmetry was looked for, except any that an order of spins or orbitals brings, so the crystal may be unstable against one.", "The hull is built from a list of measured and predicted phases of these elements, in the same method. Most of those were relaxed by a learned potential and then loosely by DFT, which in a few left the potential's cell as it was.", "The formation energy is relative to bcc K, hcp Be and trigonal Se.", "Our list of phases has no other structure of this formula, so none was compared.", "The gap in r²SCAN+rVV10 is typically 20 to 30% too narrow, by our tests."], "structure": {"cell": {"a": 6.723, "b": 12.859, "c": 6.053}, "sites": [["K", "8j", 0.1708, 0.355, 0], ["Be", "4a", 0, 0, 0.25], ["Se", "8j", 0.1755, 0.0976, 0]], "relaxed_in": "r²SCAN+rVV10", "before_relaxation": {"source": "a calculated one, made by putting other elements into a structure from the Materials Project or the Crystallography Open Database and relaxing it with the learned potential PET-OMat", "space_group": "Ibam", "cell": {"a": 6.877, "b": 13.019, "c": 6.138}, "sites": [["K", "8j", 0.1736, 0.3558, 0], ["Be", "4a", 0, 0, 0.25], ["Se", "8j", 0.1726, 0.0965, 0]]}}, "values": {"formation_energy_eV_per_atom": -1.241, "energy_above_hull_meV_per_atom": 0, "cohesive_energy_eV_per_atom": 3.47, "band_gap_eV": 3.31, "gap_is_direct": false, "least_direct_gap_eV": 3.52, "density_g_per_cm3": 3.11, "volume_Å3_per_atom": 26.16, "magnetic_order": "none", "dimensions_of_bonding": 3, "is_polar": false, "nearest_neighbours_Å": {"Be–Se": 2.29, "K–Se": 3.26}, "neighbours": {"K": "6 Se at 3.26 to 3.45 Å and 2 Be at 3.27 Å", "Be": "4 Se at 2.29 Å [BeSe₄ tetrahedron, angles 97 to 118°]", "Se": "2 Be at 2.29 Å (83° apart) and 6 K at 3.26 to 3.45 Å"}, "shortest_distances_of_other_pairs_Å": {"Be–Be": 3.03, "K–K": 3.8}, "lowest_mixture_of_other_formulas": [{"formula": "K2Be3Se4", "space_group": "P2/c", "share_of_atoms": 0.6, "formation_energy_eV_per_atom": -1.125, "structure_is_by_analogy": true}, {"formula": "K2Se", "space_group": "Fm-3m", "share_of_atoms": 0.4, "formation_energy_eV_per_atom": -1.292, "structure_is_from": "the Materials Project"}], "energy_above_that_mixture_meV_per_atom": -49}, "notes_on_the_results": {"notes": ["Through its 4 Se, Be shares edges with 2 Be. That count leaves out K.", "The relaxed crystal is itself among the listed phases, one built by analogy with a form of K₂ZnSe₂.", "No moments survive from a start with parallel spins.", "The band gap is indirect, from the zone-boundary point k = (0, 1, 0) to Γ. The least direct gap lies at Γ. Here k is in the reciprocal axes of the conventional cell."], "on_the_method": {"known_error": "On compounds with a large volume per atom in our tests, it missed measured formation enthalpies by 0.06 eV per atom and volumes by 1.7% on average. Its competing phases and elements may have used any of our builds. Put on one zero, their energies agreed within 0.13 meV per atom in nine of ten, but about one magnetic run in fifty ended in another state."}}, "run_times": {"relaxation_and_ground_state": ["The learned potential PET-MAD, first guess at the structure, which DFT may not use (10 atoms): 10 s on 4 vCPUs (AMD EPYC).", "r²SCAN+rVV10 single point (10 atoms, 32 k-points, spin-polarised): 21 s on 4 vCPUs (Intel Xeon Platinum 8259CL).", "r²SCAN+rVV10 single point (10 atoms, 147 k-points): 9 s on 16 vCPUs (Intel Xeon).", "r²SCAN+rVV10 relaxation (10 atoms, 32 k-points, 5 steps): 12 s on 4 vCPUs (Intel Xeon 6975P-C).", "r²SCAN+rVV10 single point with band energies, 2 runs (10 atoms, 32 k-points): 4 s (bands at 8 k-points) and 12 s (bands at 63 k-points) on 4 vCPUs.", "Together these used 6.3 vCPU-minutes."]}}